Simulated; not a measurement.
{"formula": "Ag2O", "space_group": "Pn-3m", "property": "Bader charges", "method": {"name": "r²SCAN, with Bader's analysis of the density", "program": "our DFT code", "known_error": "In our tests on over 100 crystals, our DFT code's and VASP's mean charges of an element differed by 0.01 e in the median, and by about 0.3 e at most, in perchlorates, where our DFT code's match a calculation with all the electrons."}, "notes": ["A Bader charge is not an oxidation state: in a salt it's usually smaller, and in an alloy it also counts how the atoms share the space.", "Our own script averages the atoms' charges, and gives any maximum of the density on a bond between two like atoms of a non-metal or metalloid to those atoms.", "The remaining notes are on the crystal's structure and ground state.", "r²SCAN puts Cu's and Ag's filled d levels too high, so such a compound's gap is typically 0.8 to 1.5 eV too narrow, and can close."], "values": {"mean_charges_e": {"Ag": 0.51, "O": -1.02}, "mean_basin_volumes_Å3": {"Ag": 21.2, "O": 11.5}}, "structure": {"origin_choice": 2, "cell": {"a": 4.757}, "sites": [["Ag", "4b", 0, 0, 0], ["O", "2a", 0.25, 0.25, 0.25]], "relaxed_in": "r²SCAN", "starting_structure": "a measured one from the Crystallography Open Database"}, "ground_state": {"method": "r²SCAN", "program": "our DFT code", "energy_above_hull_meV_per_atom": 0, "magnetic_order": "none"}, "run_times": {"this_property": ["Our DFT code, r²SCAN single point with Bader charges (6 atoms, 500 k-points): 3 s on 4 vCPUs (AMD EPYC)."]}}